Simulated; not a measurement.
{"series": "Loss of OMe from MCl(OMe) as a radical, in the gas", "what_changes": "the central atom, M", "about": "These values are gathered from the members' own records, and the series may have further members that aren't given here. A pair of members is compared in the methods that have both. The methods disagree on it if two put it in opposite orders, each by more than any stated margin, and it's otherwise too close to tell if one is within that margin. Signs are counted likewise. A percentage is null where the mean size is within the margin. Agreement between methods doesn't show that they're right.", "quantities": [{"quantity": "the reaction's enthalpy at 298 K, in kJ/mol", "methods_and_checks": ["Single points, in Gaussian bases, on PBE0-D3(BJ) structures, with shared vibrational and spin–orbit terms. CCSD(T) is in a triple-zeta basis, with MP2's correction to quadruple zeta. A member may never have been made. The check that follows covers only the members that are marked as within it. On 36 measured main-group bond enthalpies (nearly all to H, halogens or alkyls, and none of them to Ga or In), ωB97M-V is off by a mean of 10 kJ/mol (3.1%), and passes the marks that were set beforehand."], "members": [{"member": "MgCl(OMe)", "ωB97M-V": 390.3, "PBE0-D3(BJ)": 361.3, "r²SCAN-D4": 363.1, "ωB97M(2)": 378.5, "CCSD(T)": 398.2}, {"member": "ZnCl(OMe)", "ωB97M-V": 333.3, "PBE0-D3(BJ)": 316.1, "r²SCAN-D4": 317.7, "ωB97M(2)": 343.6, "CCSD(T)": 357.1}, {"member": "SeCl(OMe)", "ωB97M-V": 221.7, "PBE0-D3(BJ)": 215.5, "r²SCAN-D4": 213.5, "ωB97M(2)": 235.6, "CCSD(T)": 231.3}, {"member": "TeCl(OMe)", "note": "TeCl has a degenerate ground state, whose spin–orbit lowering (about 22 kJ/mol to first order) is treated only roughly, and may be missed in part or wholly. Every method shares that error.", "ωB97M-V": 209.8, "PBE0-D3(BJ)": 203.5, "r²SCAN-D4": 201.5, "ωB97M(2)": 224.5, "CCSD(T)": 222.4}], "agreement": {"margin": 4.0, "all methods": {"on_each_member's_sign": {"agree": 4, "disagree": 0}, "on_each_pair's_order": {"agree": 6, "disagree": 0}}, "PBE0-D3(BJ) against ωB97M-V": {"on_each_member's_sign": {"agree": 4, "disagree": 0}, "on_each_pair's_order": {"agree": 6, "disagree": 0}, "mean_difference": -14.7, "mean_absolute_difference_as_percent_of_the_mean_size": 5.1, "mean_absolute_difference_in_changes_between_members_as_percent_of_their_mean_size": 12.1}, "r²SCAN-D4 against ωB97M-V": {"on_each_member's_sign": {"agree": 4, "disagree": 0}, "on_each_pair's_order": {"agree": 6, "disagree": 0}, "mean_difference": -14.8, "mean_absolute_difference_as_percent_of_the_mean_size": 5.1, "mean_absolute_difference_in_changes_between_members_as_percent_of_their_mean_size": 9.8}, "ωB97M(2) against ωB97M-V": {"on_each_member's_sign": {"agree": 4, "disagree": 0}, "on_each_pair's_order": {"agree": 6, "disagree": 0}, "mean_difference": 6.77, "mean_absolute_difference_as_percent_of_the_mean_size": 4.4, "mean_absolute_difference_in_changes_between_members_as_percent_of_their_mean_size": 12.7}, "CCSD(T) against ωB97M-V": {"on_each_member's_sign": {"agree": 4, "disagree": 0}, "on_each_pair's_order": {"agree": 6, "disagree": 0}, "mean_difference": 13.5, "mean_absolute_difference_as_percent_of_the_mean_size": 4.7, "mean_absolute_difference_in_changes_between_members_as_percent_of_their_mean_size": 7.8}}}, {"quantity": "the length of the bond that breaks, in Å", "methods_and_checks": ["Relaxed in PBE0-D3(BJ), in the DFT code. On 33 measured gas-phase bond lengths, PBE0-D3(BJ) is off by a mean of 0.009 Å (0.5%), and passes the marks that were set beforehand."], "members": [{"member": "MgCl(OMe)", "PBE0-D3(BJ)": 1.749}, {"member": "ZnCl(OMe)", "PBE0-D3(BJ)": 1.752}, {"member": "SeCl(OMe)", "PBE0-D3(BJ)": 1.763}, {"member": "TeCl(OMe)", "PBE0-D3(BJ)": 1.933}]}]}